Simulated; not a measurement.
{"formula": "Rb3CaHg2Br9", "space_group": "P-3m1", "property": "orbital make-up of the electronic states", "method": {"name": "r²SCAN+rVV10, with Löwdin's projections of the states", "program": "our DFT code", "known_error": "In our tests on 61 crystals, our DFT code and VASP agreed within 0.05 eV on a centre and 1 point on a share nine times in ten, but another choice of orbitals often changes a share by 10 to 60% of itself, and typically moves a centre by 0.1 eV, or by 0.3 for an early metal's d and 0.7 for a metal's p."}, "notes": ["Our DFT code projects the states on free atoms' orbitals, made orthogonal by Löwdin's method, and our own script averages over energy, so counts and shares are approximate.", "A shell's centre is the mean energy of the middle 80% of its filled states, over all its element's atoms, and its marks are the means around their 10% and 90% points. Its count includes its share of the bonds, so a formally empty shell has one too.", "Energies are from the valence-band top, and states are counted down to −17 eV. A shell may have gaps between its marks, so its centre is a mean and needn't be a level. Weight in a distant band can pull a mark far out, and the centre too.", "The shares of the highest filled and the lowest empty state are means over any states that are degenerate with them. Those within 0.3 eV can differ, since a flatter band nearby can outweigh that state.", "The empty d shell of Ca is projected on for the shares, and not for the counts.", "The d shell of Ca is wide enough to take in part of the neighbours' states, so its weight in the filled states can be too high.", "These states are calculated without spin–orbit coupling, which would split Br 4p, Hg 5d and Rb 4p."], "caution": "Some of these results are doubtful; see the notes after them.", "values": {"filled_shells": {"Rb 4p": {"electrons_per_atom": 6.0, "centre_eV": -9.77, "lower_mark_eV": -9.8, "upper_mark_eV": -9.7}, "Hg 5d": {"electrons_per_atom": 10.0, "centre_eV": -5.77, "lower_mark_eV": -6.2, "upper_mark_eV": -4.5}, "Br 4p": {"electrons_per_atom": 5.7, "centre_eV": -1.4, "lower_mark_eV": -3.4, "upper_mark_eV": -0.5}}, "shares_within_0.3_eV_of_the_valence_band_top_percent": {"Br 4p": 84, "Hg 5d": 12, "Ca 3d": 2, "the rest": 2}, "shares_within_0.3_eV_of_the_conduction_band_bottom_percent": {"Br 4p": 24, "the rest": 76}, "shares_of_the_highest_filled_state_percent": {"Br 4p": 87, "Hg 5d": 12, "the rest": 1}, "shares_of_the_lowest_empty_state_percent": {"Br 4p": 18, "the rest": 82}}, "structure": {"cell": {"a": 7.86, "c": 9.629}, "sites": [["Rb", "1a", 0, 0, 0], ["Rb", "2d", "1/3", "2/3", 0.3281], ["Ca", "1b", 0, 0, 0.5], ["Hg", "2d", "1/3", "2/3", 0.8363], ["Br", "3e", 0.5, 0, 0], ["Br", "6i", 0.1683, 0.8317, 0.6691]], "relaxed_in": "r²SCAN+rVV10", "starting_structure": "a calculated one from the Alexandria database"}, "ground_state": {"method": "r²SCAN+rVV10", "program": "our DFT code", "energy_above_hull_meV_per_atom": 62, "magnetic_order": "none"}, "notes_on_the_results": {"notes": ["The highest energy at which Rb 4p holds most of the states is −9.74 eV, and the next band begins 3.40 eV above that.", "The rest of the states lies in shells that aren't named, such as most elements' outer s, or in no orbital, as between the atoms. At the conduction-band bottom it is so large that the named shells are a poor description. Most metals' empty p shells aren't projected on, so their neighbours' counts and shares take in part of that weight.", "The remaining notes are on the crystal's structure and ground state.", "At its size, the gap in r²SCAN+rVV10 is typically 20 to 40% too narrow, by our tests, and can be under half the real one."]}, "run_times": {"this_property": ["Our DFT code, r²SCAN+rVV10 single point with density of states, 2 runs (15 atoms, 75 k-points, 384-point k-mesh for the density of states): 36 to 43 s each on 16 vCPUs (Intel Xeon).", "Of these, the runs added for the analysis of the shells (methods run: r²SCAN+rVV10) used 9.6 vCPU-minutes.", "Of these, the runs added for the analysis of the band edges (methods run: r²SCAN+rVV10) used 11 vCPU-minutes.", "A calculation may also rest on runs that weren't added for it."]}}